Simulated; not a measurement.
{"formula": "SrCa2O3", "space_group": "P-3m1", "property": "point defect", "of": {"defect": "Cl on O's site", "site": ["O", "1b", 0, 0, 0.5]}, "method": {"name": "HSE06 supercell at one k-point, with the atoms held where r²SCAN left them after a search in PBEsol, and corrected for its size", "program": "VASP 6.6.1, with our DFT code for the band gap and the permittivities, and pydefect 0.10.1 for the correction"}, "notes": ["Only the nearest neighbours are listed, so longer bonds may be left out.", "The remaining notes are on the crystal's structure and ground state.", "The gap in r²SCAN is typically 20 to 30% too narrow, by our tests."], "caution": "Some of these results are doubtful; see the notes after them.", "values": {"host_band_gap_eV": 5.0, "stable_charges": [1, 0], "transition_levels": [{"charges": "+1/0", "above_valence_band_eV": 4.97, "below_conduction_band_eV": 0.03, "kind": "shallow donor"}]}, "structure": {"cell": {"a": 3.474, "c": 8.536}, "sites": [["Sr", "1a", 0, 0, 0], ["Ca", "2d", "1/3", "2/3", 0.3401], ["O", "1b", 0, 0, 0.5], ["O", "2d", "1/3", "2/3", 0.8198]], "relaxed_in": "r²SCAN", "starting_structure": "a calculated one from the Open Quantum Materials Database"}, "ground_state": {"method": "r²SCAN", "program": "our DFT code", "energy_above_hull_meV_per_atom": 25, "magnetic_order": "none"}, "notes_on_the_results": {"notes": ["Charges from +1 to −1 were calculated, in a supercell of 54 atoms whose images lie 10.4 Å apart. There, at one mean-value k-point, away from Γ, VASP relaxed ten defect structures with PBEsol, and then, with r²SCAN, the best at each charge that the defect held. A relaxation stops, often at its first step in the second functional, once it is predicted to gain under 4 meV more in the first or 8 meV in the second, and that gain is counted. One that runs out of steps may have up to 50 meV left. The size correction (after Kumagai and Oba) uses a static permittivity of 15.2 to 15.3 by axis. Of two sites it is on the one that is lowest at a charge of +1, by 0.18 eV in PBEsol. Its other charges were started only there, and on another site its levels may differ.", "VASP then ran HSE06 on two of the defect's structures and on the perfect cell, with the atoms held. Those are the states that were stable in r²SCAN or might become so, and the hybrid hasn't tested any other charge. The valence-band top is the perfect cell's highest level, moved by r²SCAN's step from its k-point to the true top, and the gap of 5.0 eV is HSE06's by our DFT code.", "As the Fermi level rises through the gap, the defect's charge goes from +1 to 0. (+1/0) is shallow: no deeper state of its electron was found, and a hydrogen-like model with a calculated band mass of 0.55 free-electron masses binds it by roughly 0.032 eV. No negative state was found to be stable in the gap.", "Counting from the valence-band top, the study from r²SCAN's energies, in the same gap, has (+1/0) shallow, about 0.032 eV from the conduction-band bottom by a hydrogen-like model.", "At a charge of +1, it has 6 Ca at 2.64 Å, where O had 6 Ca at 2.43 Å.", "In HSE06 some of the charge is in a band at a charge of 0, so that state is left out.", "At a charge of −1 the extra electrons spread widely from each of the search's usual starting structures that settled in PBEsol, whose conduction band lies too low. So three distorted starting structures were relaxed again at a k-point where that band lies 0.56 eV higher. None gave a settled structure with those electrons localised in the gap. A DX centre isn't ruled out.", "These further numbers aren't settled. A state at a charge of 0 isn't counted, since some of the charge is in a band. If it is counted, then by HSE06's own states, at +1 and 0, (+1/0) lies 0.05 eV below the conduction-band bottom. The energy of so spread an electron depends on the cell. At its one k-point, the perfect crystal's lowest empty level lies 0.36 eV above the conduction-band bottom, and the electron gains up to 0.16 eV by exchange with itself.", "A shallow level's depth isn't the hybrid's own, since the model takes its mass and permittivity from the study in r²SCAN. HSE06 often makes so wide a gap too narrow, by a few tenths of an eV or, in the widest, by over 2 eV, so levels may lie further from one edge or both than is given, and one just inside the true gap may be missed."], "on_the_method": {"known_error": "Twenty donors' levels were 0.13 eV from measured ones on average, but the eight deeper than 0.1 eV were 0.3 off and the worst 1.2."}}, "run_times": {"this_property": ["Our DFT code, r²SCAN single point (6 atoms, 144 k-points): 4 s on 4 vCPUs (AMD EPYC).", "Our DFT code, HSE06 single point with band energies (6 atoms, 81 k-points, bands at 1 k-point): 15 s on 16 vCPUs (AMD EPYC).", "Our DFT code, r²SCAN single point with band energies (6 atoms, 243 k-points, bands at 4 k-points): 5 s on 4 vCPUs (AMD EPYC).", "Our DFT code, r²SCAN DFPT Γ-point phonons, permittivity and Born charges with their ground state (6 atoms, 144 k-points, further k-points of its own for the field's response): 31 s on 4 vCPUs (AMD EPYC).", "pydefect, finite-size charge corrections, 10 runs: 2 s each on 4 vCPUs (AMD EPYC), summing to 20 s.", "Its runs, timed or not, include those on the perfect crystal, and the semilocal search for the defect's structures."]}}